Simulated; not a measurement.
{"formula": "La2Pd4Ga3Al", "space_group": "P-4m2", "property": "electric field gradients and quadrupole couplings", "method": {"name": "r²SCAN", "program": "our DFT code", "known_error": "In our tests on 74 crystals, 83 quadrupole couplings of various elements lay typically 10% from the measured ones, and within 25% four times in five, though small ones can be far off."}, "notes": ["The gradients are for atoms at rest. Vzz is the tensor's principal value of largest size. A coupling is the size of eQVzz/h, for the isotope's tabulated quadrupole moment Q (Stone, IAEA, INDC(NDS)-0833, 2021). A site's number counts its element's sites in the structure's order."], "caution": "Some of these results are doubtful; see the notes after them.", "values": {"sites": {"La": {"Vzz_1e21_V_per_m2": 3.04, "asymmetry": 0.33, "isotope": "139La", "quadrupole_coupling_size_MHz": 15.1, "highest_NQR_line_MHz": 3.21}, "Pd1": {"Vzz_1e21_V_per_m2": 6.53, "asymmetry": 0.0, "isotope": "105Pd", "quadrupole_coupling_size_MHz": 104, "highest_NQR_line_MHz": 31.3}, "Pd2": {"Vzz_1e21_V_per_m2": 6.51, "asymmetry": 0.0, "isotope": "105Pd", "quadrupole_coupling_size_MHz": 104, "highest_NQR_line_MHz": 31.2}, "Pd3": {"Vzz_1e21_V_per_m2": 1.32, "asymmetry": 0.2, "isotope": "105Pd", "quadrupole_coupling_size_MHz": 21.1, "highest_NQR_line_MHz": 6.26}, "Ga1": {"Vzz_1e21_V_per_m2": -0.85, "asymmetry": 0.0, "isotope": "69Ga", "quadrupole_coupling_size_MHz": 3.5, "highest_NQR_line_MHz": 1.75}, "Ga2": {"Vzz_1e21_V_per_m2": -2.15, "asymmetry": 0.06, "isotope": "69Ga", "quadrupole_coupling_size_MHz": 8.89, "highest_NQR_line_MHz": 4.45}, "Al": {"Vzz_1e21_V_per_m2": -0.72, "asymmetry": 0.0, "Vzz_axis": "along c", "isotope": "27Al", "quadrupole_coupling_size_MHz": 2.54, "highest_NQR_line_MHz": 0.763}}}, "structure": {"cell": {"a": 4.399, "c": 10.138}, "sites": [["La", "2g", 0, 0.5, 0.2484], ["Pd", "1a", 0, 0, 0], ["Pd", "1b", 0.5, 0.5, 0], ["Pd", "2g", 0, 0.5, 0.6283], ["Ga", "1c", 0.5, 0.5, 0.5], ["Ga", "2g", 0, 0.5, 0.876], ["Al", "1d", 0, 0, 0.5]], "relaxed_in": "r²SCAN", "starting_structure": "a calculated one from the Alexandria database"}, "ground_state": {"method": "r²SCAN", "program": "our DFT code", "energy_above_hull_meV_per_atom": 11, "magnetic_order": "none"}, "notes_on_the_results": {"notes": ["By Löwdin's projections, Al's p orbital along the axis of Vzz holds 0.76 electrons, and the two across it 0.69 each on average. These counts move charge from anions to cations, so they compare only between sites with like neighbours, and to about 0.03 electron. In our tests an imbalance of under 0.2 electron followed the gradient poorly.", "The gradient at Pd1, Pd2 and Pd3 is what is left of large parts that cancel. In our repeats of gradients over 0.3 × 10²¹ V/m² that passed our other checks, our DFT code's and VASP's sizes differed by over a quarter at 3 of 36 sites of Pd and 12 of 55 of Pt.", "At La, Pd1, Pd2, Pd3, Ga1 and Ga2, a coarser mesh of k-points may change the gradient by up to a quarter, or by 0.04 × 10²¹ V/m² where it is small."]}, "run_times": {"this_property": ["Our DFT code, r²SCAN single point with electric field gradients (10 atoms, 2,028 k-points): 31 s on 16 vCPUs (AMD EPYC).", "Our DFT code, r²SCAN single point with electric field gradients (10 atoms, 968 k-points): 56 s on 4 vCPUs (AMD EPYC).", "Our DFT code, r²SCAN single point (10 atoms, 432 k-points): 43 s on 4 vCPUs (AMD EPYC).", "Together these used 15 vCPU-minutes."]}}